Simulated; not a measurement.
{"formula": "Ba3Cr2S6", "space_group": "R-3c", "property": "infrared spectrum", "method": {"name": "r²SCAN, from the harmonic vibrations at Γ and the Born charges, with those charges from Berry phases, and with the electronic permittivity in PBEsol+U (U = 2.8 eV on Cr)", "program": "dft", "known_error": "In our tests of r²SCAN on 200 measured infrared and Raman lines of 41 crystals, half of the frequencies were within 1.6% and nine in ten within 7%, soft ones worst, but no intensity was compared with a measurement; none of those tests was on a magnet."}, "notes": ["By symmetry, the optical modes are 4A1g + 10Eg, seen in Raman spectra alone; 6A2u + 11Eu, seen in infrared spectra alone; and 5A1u + 6A2g, seen in neither.", "Only a few kinds of bond are examined in naming a mode's motion, so it may also stretch others.", "The lines are at their harmonic, transverse frequencies. Stability away from Γ wasn't calculated. Intensities are areas, averaged over directions and for a mole of the formula as it's written. A relative one has the largest as 100, and is null where symmetry forbids the line. Brackets give the direction of the field that is absorbed. Only the main shares of the kinetic energy are given.", "The remaining notes are on the crystal's structure and ground state.", "The measured crystal that matches it was made under high pressure, and may be only metastable at normal pressure.", "r²SCAN can choose the wrong magnetic order, or give one to a crystal that really has none."], "caution": "Some of these results are doubtful; see the notes after them.", "values": {"infrared_active_lines": 17, "strongest_line_cm-1": 201, "its_intensity_km_per_mol": 1159, "total_intensity_km_per_mol": 4287, "highest_polar_longitudinal_frequency_cm-1": 329, "lines": [{"frequency_cm-1": 61, "symmetry": "A2g", "relative_intensity": null, "raman_active": false, "kinetic_energy": "Ba 97%"}, {"frequency_cm-1": 64, "symmetry": "A1g", "relative_intensity": null, "raman_active": true, "kinetic_energy": "Ba 94%"}, {"frequency_cm-1": 71, "symmetry": "Eg", "relative_intensity": null, "raman_active": true, "kinetic_energy": "Ba 89%"}, {"frequency_cm-1": 76, "symmetry": "Eu (⊥ c)", "relative_intensity": 0, "raman_active": false, "kinetic_energy": "Ba 98%"}, {"frequency_cm-1": 79, "symmetry": "A2u (∥ c)", "relative_intensity": 2, "raman_active": false, "kinetic_energy": "Ba 87%"}, {"frequency_cm-1": 81, "symmetry": "Eg", "relative_intensity": null, "raman_active": true, "kinetic_energy": "Ba 92%"}, {"frequency_cm-1": 95, "symmetry": "A1u", "relative_intensity": null, "raman_active": false, "kinetic_energy": "Ba 93%"}, {"frequency_cm-1": 98, "symmetry": "Eu (⊥ c)", "relative_intensity": 3, "raman_active": false, "kinetic_energy": "Ba 87%"}, {"frequency_cm-1": 99, "symmetry": "A2u (∥ c)", "relative_intensity": 9, "raman_active": false, "kinetic_energy": "Ba 47%, Cr 30%, S 24%"}, {"frequency_cm-1": 100, "symmetry": "A2g", "relative_intensity": null, "raman_active": false, "kinetic_energy": "Ba 82%"}, {"frequency_cm-1": 104, "symmetry": "Eg", "relative_intensity": null, "raman_active": true, "kinetic_energy": "Ba 89%"}, {"frequency_cm-1": 129, "symmetry": "Eu (⊥ c)", "relative_intensity": 55, "raman_active": false, "kinetic_energy": "S 46%, Cr 28%, Ba 26%"}, {"frequency_cm-1": 133, "symmetry": "Eg", "relative_intensity": null, "raman_active": true, "kinetic_energy": "S 49%, Cr 26%, Ba 25%"}, {"frequency_cm-1": 133, "symmetry": "Eu (⊥ c)", "relative_intensity": 27, "raman_active": false, "kinetic_energy": "S 48%, Cr 26%, Ba 26%"}, {"frequency_cm-1": 154, "symmetry": "A2g", "relative_intensity": null, "raman_active": false, "kinetic_energy": "S 94%"}, {"frequency_cm-1": 157, "symmetry": "A1u", "relative_intensity": null, "raman_active": false, "kinetic_energy": "S 71%, Cr 28%"}, {"frequency_cm-1": 159, "symmetry": "A1g", "relative_intensity": null, "raman_active": true, "kinetic_energy": "S 95%"}, {"frequency_cm-1": 170, "symmetry": "A2g", "relative_intensity": null, "raman_active": false, "kinetic_energy": "Cr 49%, S 36%"}, {"frequency_cm-1": 170, "symmetry": "A2u (∥ c)", "relative_intensity": 0, "raman_active": false, "kinetic_energy": "S 92%"}, {"frequency_cm-1": 181, "symmetry": "Eg", "relative_intensity": null, "raman_active": true, "kinetic_energy": "S 96%"}, {"frequency_cm-1": 183, "symmetry": "Eu (⊥ c)", "relative_intensity": 3, "raman_active": false, "kinetic_energy": "Cr 73%, S 26%"}, {"frequency_cm-1": 189, "symmetry": "A1u", "relative_intensity": null, "raman_active": false, "kinetic_energy": "S 70%, Cr 24%"}, {"frequency_cm-1": 201, "symmetry": "A2u (∥ c)", "relative_intensity": 100, "raman_active": false, "kinetic_energy": "Cr 74%, S 24%", "motion": "stretches Cr–S"}, {"frequency_cm-1": 212, "symmetry": "Eu (⊥ c)", "relative_intensity": 0, "raman_active": false, "kinetic_energy": "S 89%", "motion": "stretches Cr–S"}, {"frequency_cm-1": 214, "symmetry": "A2u (∥ c)", "relative_intensity": 25, "raman_active": false, "kinetic_energy": "S 72%, Cr 28%"}, {"frequency_cm-1": 221, "symmetry": "Eg", "relative_intensity": null, "raman_active": true, "kinetic_energy": "S 87%"}, {"frequency_cm-1": 222, "symmetry": "Eu (⊥ c)", "relative_intensity": 4, "raman_active": false, "kinetic_energy": "S 86%"}, {"frequency_cm-1": 225, "symmetry": "Eu (⊥ c)", "relative_intensity": 2, "raman_active": false, "kinetic_energy": "S 96%"}, {"frequency_cm-1": 227, "symmetry": "A2g", "relative_intensity": null, "raman_active": false, "kinetic_energy": "S 63%, Cr 36%", "motion": "stretches Cr–S"}, {"frequency_cm-1": 232, "symmetry": "Eg", "relative_intensity": null, "raman_active": true, "kinetic_energy": "S 66%, Cr 33%", "motion": "stretches Cr–S"}, {"frequency_cm-1": 238, "symmetry": "Eg", "relative_intensity": null, "raman_active": true, "kinetic_energy": "S 94%"}, {"frequency_cm-1": 256, "symmetry": "Eu (⊥ c)", "relative_intensity": 31, "raman_active": false, "kinetic_energy": "S 79%, Cr 21%", "motion": "stretches Cr–S"}, {"frequency_cm-1": 265, "symmetry": "Eg", "relative_intensity": null, "raman_active": true, "kinetic_energy": "S 99%", "motion": "stretches Cr–S"}, {"frequency_cm-1": 279, "symmetry": "A1g", "relative_intensity": null, "raman_active": true, "kinetic_energy": "S 100%", "motion": "stretches Cr–S"}, {"frequency_cm-1": 280, "symmetry": "Eu (⊥ c)", "relative_intensity": 2, "raman_active": false, "kinetic_energy": "Cr 58%, S 42%", "motion": "stretches Cr–S"}, {"frequency_cm-1": 283, "symmetry": "Eg", "relative_intensity": null, "raman_active": true, "kinetic_energy": "S 90%", "motion": "stretches Cr–S"}, {"frequency_cm-1": 288, "symmetry": "A1u", "relative_intensity": null, "raman_active": false, "kinetic_energy": "S 98%", "motion": "stretches Cr–S"}, {"frequency_cm-1": 289, "symmetry": "A2u (∥ c)", "relative_intensity": 39, "raman_active": false, "kinetic_energy": "S 50%, Cr 50%", "motion": "stretches Cr–S"}, {"frequency_cm-1": 303, "symmetry": "Eu (⊥ c)", "relative_intensity": 70, "raman_active": false, "kinetic_energy": "S 53%, Cr 47%", "motion": "stretches Cr–S"}, {"frequency_cm-1": 305, "symmetry": "A1u", "relative_intensity": null, "raman_active": false, "kinetic_energy": "S 56%, Cr 44%", "motion": "stretches Cr–S"}, {"frequency_cm-1": 308, "symmetry": "A2g", "relative_intensity": null, "raman_active": false, "kinetic_energy": "S 96%", "motion": "stretches Cr–S"}, {"frequency_cm-1": 325, "symmetry": "A1g", "relative_intensity": null, "raman_active": true, "kinetic_energy": "S 100%", "motion": "stretches Cr–S"}]}, "structure": {"cell": {"a": 11.91, "c": 12.81}, "sites": [["Ba", "18e", 0.3854, 0, 0.25], ["Cr", "6a", 0, 0, 0.25], ["Cr", "6b", 0, 0, 0], ["S", "36f", 0.0321, 0.1708, 0.3784]], "relaxed_in": "r²SCAN", "starting_structure": "a measured one from the Crystallography Open Database"}, "ground_state": {"method": "r²SCAN", "program": "dft", "energy_above_hull_meV_per_atom": 26, "magnetic_order": "ferrimagnetic"}, "notes_on_the_results": {"notes": ["HSE06 gave no electronic permittivity. The response to a field didn't converge with the k-points of our usual mesh, and no finer one was run. So PBEsol stood in for HSE06, with a U of 2.8 eV on Cr. In our tests PBEsol+U's value was 8 to 34% above HSE06's in seven magnets, and 81% in one with a narrow gap, so it doesn't compare well with another crystal's in HSE06.", "The Born charges, as means over directions and each element's atoms, are 2.93 for Ba, 2.32 for Cr and −2.24 for S. A line's dipole needn't follow from the mean Born charges, since their principal values run from 2.36 to 3.63 for Ba, from 1.40 to 4.77 for Cr and from −2.80 to −1.49 for S.", "The remaining notes are on the crystal's structure and ground state.", "Without a U, the gap in r²SCAN of a compound with moments on an open d shell can be several times too narrow."]}, "run_times": {"this_property": ["r²SCAN finite-difference Γ-point phonons with their ground state (22 atoms, 54 k-points, spin-polarised): 6.4 min on 16 vCPUs (AMD EPYC).", "r²SCAN single point with Berry-phase polarisation, 13 runs (22 atoms, 5×5×5 k-mesh, spin-polarised): 2.3 to 9.5 min each on 16 vCPUs (AMD EPYC), summing to 74 min.", "HSE06 single point (22 atoms, 3×3×3 k-mesh, spin-polarised): 74 s on 16 vCPUs (AMD EPYC).", "HSE06 DFPT permittivity and Born charges with their ground state (22 atoms, 3×3×3 k-mesh, spin-polarised): 39 min on 32 vCPUs (AMD EPYC).", "PBEsol+U single point (22 atoms, 3×3×3 k-mesh, spin-polarised): 16 s on 4 vCPUs (AMD EPYC).", "PBEsol+U single point (22 atoms, 108 k-points, spin-polarised): 9 s on 16 vCPUs (AMD EPYC).", "PBEsol+U single point with band energies, 6 runs (22 atoms, 108 k-points, spin-polarised): from 15 s (bands at 11 k-points) to 32 s (bands at 6 k-points) on 16 vCPUs, summing to 2.4 min.", "PBEsol+U DFPT permittivity and Born charges with their ground state (22 atoms, 54 k-points, 288-point k-mesh for the field's response in a reduced basis, spin-polarised): 5.4 min on 32 vCPUs (AMD EPYC).", "Together these used 46 vCPU-hours."]}}